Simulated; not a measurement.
{"formula": "Ca3(BH4)3(BO3)", "space_group": "Cmc2_1", "property": "Seebeck coefficient against doping and temperature", "of": {"carriers": "holes"}, "method": {"name": "Boltzmann equation at a constant relaxation time, on r²SCAN's bands with spin–orbit coupling", "program": "The DFT code and BoltzTraP2 26.3.1", "known_error": "In our only tests with gaps over 1 eV in r²SCAN, on three oxides and TiCoSb, whose gaps reach 2.2 eV, it fell short of all 14 measured coefficients, typically by a third. Our checks add no k-points between the lines that a note describes, so a value can occasionally be off by several times what they show, above all where many bands cross near an edge, as in a supercell."}, "notes": ["Each mass is that of one parabolic band with as many holes and the same conductivity or Seebeck coefficient.", "The values without an axis are for grains of all orientations side by side.", "While one sign of carrier conducts, the coefficient depends on how the relaxation time changes with energy, and not on its length. The second set of values has scattering in proportion to the density of states, which in doped crystals missed measurements by more, nearly always falling short, and sometimes had the wrong sign.", "The highest power factor is sought among the dopings of 10¹⁷ to 10²¹ per cm³ that give the coefficient the carriers' own sign, and leave the Fermi level within 0.5 eV of the gap.", "Doping only moves the Fermi level in the static crystal's bands, which is crude at 10²¹ per cm³. Phonon drag and polarons are left out, and whether the crystal can be so doped or so heated isn't calculated.", "The remaining notes are on the crystal's structure and ground state.", "The gap in r²SCAN is typically 20 to 30% too narrow, by our tests."], "structure": {"cell": {"a": 8.937, "b": 7.999, "c": 11.748}, "sites": [["Ca", "4a", 0, 0.0793, 0], ["Ca", "8b", 0.2318, 0.2217, 0.2684], ["H", "4a", 0, 0.3508, 0.7928], ["H", "4a", 0, 0.4105, 0.3339], ["H", "8b", 0.1088, 0.4879, 0.1932], ["H", "8b", 0.1245, 0.2405, 0.4523], ["H", "8b", 0.1623, 0.3356, 0.979], ["H", "8b", 0.1799, 0.1238, 0.5945], ["H", "8b", 0.2442, 0.3575, 0.5643], ["B", "4a", 0, -0.001, 0.7758], ["B", "4a", 0, 0.4931, 0.754], ["B", "8b", 0.2235, 0.2213, 0.5216], ["O", "4a", 0, 0.1233, 0.1932], ["O", "8b", 0.1329, 0.0485, 0.8241]], "relaxed_in": "r²SCAN", "starting_structure": "a calculated one from the Materials Project"}, "values": {"net_doping_per_cm3": [1e+18, 1e+19, 1e+20, 1e+21], "seebeck_coefficient_microvolt_per_K": {"300 K": [633, 435, 242, 83], "600 K": [713, 515, 317, 128], "900 K": [745, 546, 348, 149]}, "seebeck_coefficient_with_scattering_by_density_of_states_microvolt_per_K": {"300 K": [577, 379, 187, 31], "600 K": [658, 460, 263, 77], "900 K": [701, 503, 305, 109]}, "seebeck_coefficient_by_axis_microvolt_per_K": {"a": {"300 K": [633, 435, 243, 83], "600 K": [711, 513, 315, 124], "900 K": [741, 543, 344, 144]}, "b": {"300 K": [633, 435, 242, 82], "600 K": [711, 513, 316, 124], "900 K": [743, 544, 346, 146]}, "c": {"300 K": [631, 433, 239, null], "600 K": [null, null, null, null], "900 K": [null, null, null, null]}}, "conductivity_over_relaxation_time_1e18_per_ohm_m_s": {"300 K": [0.0097, 0.097, 0.94, 7.5], "600 K": [0.0071, 0.07, 0.69, 5.6], "900 K": [0.0051, 0.051, 0.5, 4.2]}, "conductivity_over_relaxation_time_by_axis_1e18_per_ohm_m_s": {"a": {"300 K": [0.017, 0.17, 1.7, 14], "600 K": [0.013, 0.13, 1.2, 10], "900 K": [0.0089, 0.089, 0.88, 7.3]}, "b": {"300 K": [0.0066, 0.066, 0.64, 5.1], "600 K": [0.0048, 0.048, 0.47, 3.8], "900 K": [0.0034, 0.034, 0.33, 2.8]}, "c": {"300 K": [0.0052, 0.052, 0.5, null], "600 K": [null, null, null, null], "900 K": [null, null, null, null]}}, "fermi_level_below_the_valence_band_top_eV": {"300 K": [-0.13, -0.07, 0.0, 0.1], "600 K": [-0.32, -0.2, -0.08, 0.07], "900 K": [-0.53, -0.35, -0.17, 0.03]}, "conductivity_mass_in_electron_masses": {"300 K": [2.9, 2.9, 3.0, 3.8], "600 K": [4.0, 4.0, 4.1, 5.0], "900 K": [5.5, 5.6, 5.7, 6.7]}, "seebeck_mass_in_electron_masses": {"300 K": [2.9, 2.9, 2.9, 2.9], "600 K": [2.7, 2.7, 2.7, 2.4], "900 K": [2.3, 2.3, 2.3, 2.0]}, "highest_power_factor_over_relaxation_time_1e10_W_per_m_K2_s": {"300 K": 6.8, "600 K": 11, "900 K": 10}, "doping_at_that_power_factor_per_cm3": {"300 K": 3e+20, "600 K": 5e+20, "900 K": 6e+20}, "seebeck_coefficient_at_that_power_factor_microvolt_per_K": {"300 K": 152, "600 K": 183, "900 K": 196}, "gap_of_these_bands_eV": 5.22}, "ground_state": {"method": "r²SCAN", "program": "dft", "energy_above_hull_meV_per_atom": 0, "magnetic_order": "none"}, "notes_on_the_results": {"notes": ["The bands have a gap of 5.22 eV, against a gap of 5.22 eV without spin–orbit coupling.", "Within 0.3 eV of their top, the valence bands have maxima at Γ (one valley) and at the zone-boundary point k = (0, 0, 0.5) (one valley, 0.05 eV lower). Here k is in the reciprocal axes of the conventional cell. Valleys with a barrier of under 15 meV between them count as one. Where two bands cross, the interpolation can make the crossing look like a valley.", "The sums count the calculated bands' states within 1.2 eV of the band edges, with BoltzTraP2's limit on the Fermi function's argument (fd._FD_XMAX) set to 60. For the second set, our script finds the mean squared velocity at each energy in bins of 0.005 meV, on up to eight randomly shifted k-meshes.", "BoltzTraP2 interpolated the bands from 297 k-points that symmetry leaves distinct, and misses further points near the edges by about 1 meV. The crystal's lattice planes lie up to 11.7 Å apart, so each k-point near a band edge was put on a line of 16 across the zone, at right angles to those planes. As a check, the sums were repeated with lines of half as many, and with a Fourier series that is smoother from one line to the next, each time with other random shifts. That changes the given tables of Seebeck coefficients and conductivities by 5% or less, with a coefficient's size taken as at least 86 μV/K and at most 500. Any that it changes by over 5%, or doesn't give, is null, as is an axis's coefficient wherever its conductivity is. So is any mass or power factor that rests on one, or itself changes by over 10%, or whose best doping isn't settled."]}, "run_times": {"this_property": ["r²SCAN+SOC single point with band energies, 3 runs (44 atoms, 32 k-points): from 25 s (bands at 4 k-points) to 88 s (bands at 52 k-points) on 16 vCPUs (AMD EPYC), summing to 2.8 min.", "r²SCAN+SOC single point with band energies (44 atoms, 32 k-points, bands at 244 k-points): 7.9 min on 16 vCPUs (Intel Xeon).", "BoltzTraP2, band interpolation and Boltzmann transport, 3 runs (44 atoms, 34 bands): from 24 s (163 irreducible k-points) to 31 s (297 irreducible k-points) on 4 vCPUs (AMD EPYC), summing to 83 s.", "BoltzTraP2, band interpolation and search for valleys (44 atoms, 34 bands, 59 irreducible k-points): 2 s on 4 vCPUs (Intel Xeon).", "Together these used 3.0 vCPU-hours."]}}